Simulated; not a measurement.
{"material": "amorphous Si₉₄Ti₆ oxynitride with 33% N", "family": "silicate, aluminate and oxynitride glasses", "design": {"Al": 0, "Mg": 0, "Sr": 0, "La": 0, "Y": 0, "Sc": 0, "Ta": 0, "Ti": 6, "nitrogen": 33}, "nominal_atomic_percent": {"Si": 34.6, "Ti": 2.21, "O": 42.34, "N": 20.85}, "method": "A learned potential (a NEP fitted to r²SCAN) cooled 16 melts of about 401 atoms from 4215 K at 7 K/ps in LAMMPS. Anions were kept from pairing in the melts, and any percentage of N in the name is of the anions. The densities and neighbours are the potential's, at 300 K, over the 16 that stayed amorphous. The mean coordination counts the anions around a cation, which lie within 2.1 Å of Si and 2.55 Å of Ti, or 0.1 Å more for nitrogen. The neighbours are counted in the same way. The rest are means over small cells, which the potential quenched faster. r²SCAN in the DFT code relaxed the atoms without spin, in a cell whose volume the potential had set, and HSE06 was run on the result. A gap lies between a cell's highest filled and lowest empty levels at Γ, so tail and defect states count. The formation energy is from the elements' crystals and O₂ and N₂ molecules, with no correction. The quench is many orders of magnitude faster than any real melt's, and the glass has no hydrogen or pores, so a deposited film may be denser or lighter. This composition may crystallise, unmix or lose nitrogen when it is really melted.", "check_against_measurements": {"summary": "This method's density was compared with 56 measurements on bulk silicate, aluminate and oxynitride glasses, of which 23 were new after the potential's last refit. It was 4% low on average and 11% low at worst, in the only glass with Ta, and a change between two glasses was off by 3.7% (root mean square). Only one glass had Ti, and every one with nitrogen also had Mg, Sr, Sc, Y or La. The number density is the same quantity over the known mean mass, so it has the same errors. No deposited film was compared, and nor was any gap, formation energy or coordination number.", "properties": {"density": {"bar": "met", "least_change_taken_as_resolved": "8%"}, "number density": {"bar": "met", "least_change_taken_as_resolved": "8%"}}}, "density_g_per_cm3": {"mean": 2.63, "standard_error": 0.012}, "atoms_per_nm3": {"mean": 77.365, "standard_error": 0.346}, "mean_coordination": {"mean": 4.023, "standard_error": 0.005}, "formation_energy_ev_per_atom": {"mean": -2.216, "standard_error": 0.011}, "r2scan_gap_ev": {"mean": 2.29, "standard_error": 0.328}, "hse06_gap_ev": {"mean": 3.443, "standard_error": 0.336}, "each_glass_density_g_per_cm3": [2.604, 2.6, 2.579, 2.646, 2.64, 2.53, 2.625, 2.679, 2.687, 2.691, 2.593, 2.639, 2.695, 2.596, 2.676, 2.595], "neighbours": {"Si": {"O": {"number": 2.325, "distance_angstrom": 1.634}, "N": {"number": 1.671, "distance_angstrom": 1.738}}, "Ti": {"O": {"number": 2.585, "distance_angstrom": 1.92}, "N": {"number": 1.859, "distance_angstrom": 1.987}}}, "small_cells": {"asked": 6, "relaxed": 6, "with_hse06": 6, "whose_relaxation_ended_early": 0, "with_crystalline_order": 0}, "run_times": ["a learned potential's quench at 7 K/ps in LAMMPS, 4 melts to a run, 4 runs (402 atoms): 3,891 to 4,001 s each on 4 vCPUs (AMD EPYC).", "a learned potential's quench of 6 small cells in LAMMPS (79 atoms): 205 s on 4 vCPUs (AMD EPYC).", "r²SCAN relaxation, 6 runs (76 to 84 atoms): 28 to 58 s each on 16 vCPUs (Intel Xeon).", "r²SCAN single point, 6 runs (76 to 84 atoms): 8 to 17 s each on 16 vCPUs (Intel Xeon).", "HSE06 single point, 6 runs (76 to 84 atoms): 18 to 40 s each on 16 vCPUs (Intel Xeon)."]}